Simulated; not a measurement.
{"title": "A matched pair for the selective deposition of Ru: RuCpEt(CO)₂, with no inhibitor, on Ru(0001) and on ZrO₂", "precursor": "RuCpEt(CO)₂ [dicarbonyl(cyclopentadienyl)(ethyl)ruthenium]", "co-reactant": "H₂ [hydrogen]", "series": ["Selective deposition: each precursor, with no inhibitor, on two surfaces. The first is bare Ru(0001), and the second is hydroxylated monoclinic ZrO₂(-111), with 4.5 bridging OH per nm²", "Selective deposition: RuCpEt(CO)₂ [dicarbonyl(cyclopentadienyl)(ethyl)ruthenium], with no inhibitor, on two surfaces. The first is bare Ru(0001), and the second is each member in turn"], "method": "Plane-wave PAW DFT, on periodic slabs. Learned potentials quenched any glass and proposed the poses and paths, and r²SCAN+rVV10 refined the lowest, so it gives the structures, bond lengths and charges. The other functionals' energies are single points on those structures, with hybrids only where the slab has a gap. A lower pose or path may exist, and only a few sorts of first reaction were searched.", "known_errors": "Such calculations failed our test of whether they predict a measured selectivity. A kinetic rule, which we fixed beforehand, turned their energies into a call of growth on one surface, on the other, or with no selectivity. It was right for 22 of 50 published cases (44%), where always saying “no selectivity” is right for 25. Of the 25 selective cases it got 6 and had 3 backwards, and it called 9 of the other 25 selective. Where all the functionals agreed it was right for 19 of 38. On 24 further cases it got 11, as does that same guess. This tests the slabs, the energies and that rule together, and says nothing of any one energy's accuracy. The simpler comparisons of rates that are given here weren't tested themselves, and neither they nor the methods' agreement should be read as a forecast of whether or where a film grows. Each surface is one small, ideal patch, which is taken to stay as it is. A rate is that of the most reactive site that was found, however scarce, so a face with few such sites can seem as reactive as one with many. Steps, grain boundaries, dirt, later reactions, the precursor's decomposition in the gas and the growth of nuclei are left out, so a ratio of first steps' rates isn't a film's selectivity. This method's transition states missed our check against measurements: r²SCAN+rVV10 put 18 of 19, mostly of small molecules on silicon and metals, lower against the gas than experiments do, and was off by 0.38 eV on average (76% of their mean size, or 3.7 decades in a rate at 250 °C), and rev-vdW-DF2 by 0.30 eV (59%). A second check judged r²SCAN+rVV10's mean errors by pass marks that we fixed beforehand. Its measurements are mostly of small molecules, and its desorptions mostly of weakly bound ones, near 200 K. The 55 free-energy barriers to desorption from metals were 22% off, mostly too high, which passes, but is no better than guessing one value for all (rev-vdW-DF2 was 30% off, mostly too low, and misses). Without Au and Ag r²SCAN+rVV10's error is 32%, which would miss. The 31 on bare oxides and graphite were 18% off, which passes (rev-vdW-DF2 was 29% off, and misses). The 20 prefactors of desorption were 1.5 decades off, mostly too high, which only just passes, but is no better than guessing one value for all. The 16 free-energy barriers to a first reaction on metals were 26% off, mostly too low, which misses (rev-vdW-DF2 was 26% off, mostly too low, and misses). The 14 free-energy barriers to a layer's decomposition on metals were 51% off, mostly too high, which misses, and is no better than guessing one value for all (rev-vdW-DF2 was 50% off, and misses). The worst was four times too high, in a perfect layer that left its fragments no free site, and 3 more layers gave no value. The 10 chances that a precursor reacts at a collision were 4.2 decades off, too high in 8, which misses, and is no better than guessing one value for all (rev-vdW-DF2 was 4.0 decades off, too high in 8, and misses). About half of those references are our estimates from the dose that saturates a face, whereas the calculation is for its best site. The 12 chances that H₂ or CH₄ reacts at a collision with a metal were 1.6 decades off, too high in 12, which passes (rev-vdW-DF2 was 1.0 decades off, too high in 10, and passes). The 43 full layers' densities were 27% off, which misses. On metals the outcome was right for 42 of 43 molecules that react on heating, and 18 of 27 that leave whole, which misses. Another 5 of its slowest cases hadn't ended. No rate was checked for a precursor of Mo, Ru or Hf, on a native oxide, or for any precursor on a layer.", "definitions": "Energies are electronic ones, in eV, with no zero-point term. A binding energy, a top and a reaction energy count from the surface and the molecule apart, and are negative where they lie lower. A reaction's top is its highest saddle, or what stands in for one, and its products may lie higher still. Its barrier is that top above the whole molecule's bound state, as it's given. No barrier was searched between that state and the gas or a path's start, so the desorption barrier is taken as the binding's size. A reaction's values are those of the site where its path was followed, and its product may lie lower at another. A table of the fastest reaction's rates takes each method's own fastest at each temperature. A star marks what is bound to the surface, and ·H a molecule or ligand that has taken up a hydrogen.", "rates": {"about": "Rates are by transition-state theory, from each named method's energies on r²SCAN+rVV10's structures, with a value for each temperature. The spread is the range of the methods' logarithms. rev-vdW-DF2 and optB88-vdW are close kin, so their agreement shows little. Gases are ideal, with their translation, rigid rotation, symmetry number and spin. Calculated vibrations are r²SCAN+rVV10's harmonic ones, of the whole molecule and of the surface's light atoms that it engages. A small imaginary one counts as real, and any under 50 cm⁻¹ is raised to that. Estimated vibrations come from a rule of ours, which turns a gas's rigid motions into soft vibrations and is fitted to calculated ones, so their prefactors are only typical ones. On 919 calculated states, most of them outside that fit, it misses the free energy's thermal part by 12% on average (about 13-fold in a rate at 280 °C), and by far more with bulky ligands, so it's shifted to match a like calculated state where there is one. Every site is taken to cover 0.2 nm², to match the calculated one, to ignore its neighbours and to trap each molecule that strikes it while it's empty. Desorption follows from that by detailed balance. “At once” marks a constant over kT/h, about 10¹³ s⁻¹, where this theory fails and no spread is given. A reaction's rate is how fast an unreacted site is converted for good, if that were its only reaction. A product can fall back until its by-product leaves, or until a further step uses it up, which is assumed to take a second. Only the time that a site spends unreacted is counted, so a rate can exceed that step's. An H atom that splits off an arriving molecule on a metal is assumed not to return. The rate includes the wait for a molecule, so it can't exceed the collisions, and methods that all reach that limit may still differ on the barrier. Tunnelling, other conformers and a weakly bound molecule's free gliding are left out, so the spread isn't the whole error. These are single steps on an ideal face, and not rates of growth.", "celsius": [150, 250, 350], "pressures_Pa": {"precursor": 10, "co-reactant": 100}}, "surfaces": {"Ru(0001)": {"is": "bare Ru(0001)", "work_function_eV": {"r²SCAN+rVV10": 5.15}}, "ZrO₂": {"is": "hydroxylated monoclinic ZrO₂(-111), with 4.5 bridging OH per nm²", "note": "Every OH bridges two Zr, whereas half of those on the like face of HfO₂ are terminal, so the two differ in their sites as well as their cation.", "slab's_band_edges_from_the_vacuum_eV": {"r²SCAN+rVV10": {"highest_filled": -6.52, "lowest_empty": -2.09}, "HSE06-D3(BJ)": {"highest_filled": -7.22, "lowest_empty": -1.67}}}}, "precursor_on_the_clean_surfaces": {"Ru(0001)": {"cell": "1.01 nm², 64 atoms before the gas, 3×3 k-points and 540 eV", "whole_molecule": {"held_by": "5 bonds between its C and the face's Ru, 2 bonds between its O and the face's Ru and 3 bonds between its Ru and the face's Ru", "shortest_distances_Å": {"its C to the face's Ru": 2.04, "its O to the face's Ru": 2.13, "its Ru to the face's Ru": 2.79}, "its_most_stretched_bond": "C–O, by 9%", "bader_charge_of_the_bound_molecule_e": -0.93, "binding_energy_eV": {"r²SCAN+rVV10": -3.23, "rev-vdW-DF2": -2.72, "optB88-vdW": -2.55, "spread": "0.68 eV (21%)"}, "vibrations": "calculated", "desorption": {"log10_prefactor_per_second_at_250_C": 19.8, "log10_rate_constant_per_second": {"r²SCAN+rVV10": [-18.4, -11.1, -6.1], "rev-vdW-DF2": [-12.3, -6.1, -2.0], "optB88-vdW": [-10.3, -4.5, -0.6], "spread": [8.1, 6.6, 5.5]}}}, "fastest_reaction_by_r²SCAN+rVV10_at_250_C": {"equation": "RuCpEt(CO)₂ → C₉H₉O₂Ru* + H*, by C–H scission", "doubts": ["Some of these results are doubtful; see the notes after them."], "sort": "scission of one of its C–H bonds", "lengths_at_its_top_Å": {"C–H, parting": 1.43}, "bader_charge_of_the_gas's_atoms_at_its_end_e": -1.42, "barrier_eV": {"r²SCAN+rVV10": 0.19, "rev-vdW-DF2": 0.19, "optB88-vdW": 0.32, "spread": "0.13 eV (68%)"}, "top_eV": {"r²SCAN+rVV10": -3.04, "rev-vdW-DF2": -2.52, "optB88-vdW": -2.23, "spread": "0.81 eV (27%)"}, "reaction_energy_eV": {"r²SCAN+rVV10": -3.64, "rev-vdW-DF2": -3.07, "optB88-vdW": -2.77, "spread": "0.87 eV (24%)"}, "vibrations": "calculated and estimated", "log10_prefactor_per_second_at_250_C": 12.9, "notes_on_the_results": {"doubts": ["Another proposed path, which might be lower, came to nothing in DFT."]}}, "log10_rate_of_the_fastest_reaction_per_site_per_second": {"r²SCAN+rVV10": [4.2, 4.2, 4.1], "rev-vdW-DF2": [4.2, 4.2, 4.1], "optB88-vdW": [4.2, 4.2, 4.1], "spread": [0.0, 0.0, 0.0]}, "other_reactions": [{"equation": "RuCpEt(CO)₂ → Ru(C₅H₅)Et(CO)* + CO*", "doubts": ["Some of these results are doubtful; see the notes after them."], "r²SCAN+rVV10": {"top_eV": -3.17, "reaction_energy_eV": -3.89}, "notes_on_the_results": {"doubts": ["Its reaction energy is that of a lower form of the product, to which no way was calculated."]}}]}, "ZrO₂": {"cell": "1.33 nm², 126 atoms before the gas, 1×1 k-points and 540 eV", "doubts": ["Some of these results are doubtful; see the notes after them."], "whole_molecule": {"held_by": "1 bond between its O and the face's Zr and 1 hydrogen bond between its O and the face's H", "shortest_distances_Å": {"its O to the face's Zr": 2.63, "its O to the face's H": 1.93}, "bader_charge_of_the_bound_molecule_e": -0.01, "binding_energy_eV": {"r²SCAN+rVV10": -0.96, "rev-vdW-DF2": -0.71, "optB88-vdW": -0.95, "HSE06-D3(BJ)": -1.05, "ωB97M-V": -0.96, "spread": "0.34 eV (35%)"}, "vibrations": "calculated", "desorption": {"log10_prefactor_per_second_at_250_C": 18.7, "log10_rate_constant_per_second": {"r²SCAN+rVV10": [8.6, 10.6, 11.9], "rev-vdW-DF2": [11.6, 12.9, "at once"], "optB88-vdW": [8.8, 10.7, 11.9], "HSE06-D3(BJ)": [7.5, 9.7, 11.1], "ωB97M-V": [8.6, 10.5, 11.8], "spread": [4.1, 3.2, null]}}}, "fastest_reaction_by_r²SCAN+rVV10_at_250_C": {"equation": "O–H* + RuCpEt(CO)₂ → O–RuEt(CO)₂* + CpH", "doubts": ["Some of these results are doubtful; see the notes after them."], "sort": "exchange of its C₅H₅ with the face's O–H", "lengths_at_its_top_Å": {"O–H, parting": 1.49, "H–C, forming": 1.21, "Ru–O, forming": 2.02}, "barrier_eV": {"r²SCAN+rVV10": 1.31, "rev-vdW-DF2": 1.24, "optB88-vdW": 1.14, "HSE06-D3(BJ)": 1.31, "ωB97M-V": 1.76, "spread": "0.62 eV (47%)"}, "top_eV": {"r²SCAN+rVV10": 0.35, "rev-vdW-DF2": 0.52, "optB88-vdW": 0.19, "HSE06-D3(BJ)": 0.26, "ωB97M-V": 0.8, "spread": "0.61 eV (174%)"}, "reaction_energy_with_the_by_product_in_the_gas_eV": {"r²SCAN+rVV10": 1.21, "rev-vdW-DF2": 1.2, "optB88-vdW": 0.96, "HSE06-D3(BJ)": 1.11, "ωB97M-V": 1.6, "spread": "0.64 eV (53%)"}, "the_same_with_the_product_settled_to_a_lower_form_which_the_rates_do_not_use_eV": {"r²SCAN+rVV10": 0.43, "rev-vdW-DF2": 0.5, "optB88-vdW": 0.28, "HSE06-D3(BJ)": 0.35, "ωB97M-V": 0.73, "spread": "0.45 eV (105%)"}, "desorption_barrier_of_the_by_product_eV": {"r²SCAN+rVV10": 0.98, "rev-vdW-DF2": 0.8, "optB88-vdW": 0.92, "HSE06-D3(BJ)": 1.01, "ωB97M-V": 1.05, "spread": "0.25 eV (26%)"}, "vibrations": "calculated", "log10_prefactor_per_second_at_250_C": 13.5, "notes_on_the_results": {"doubts": ["Its rate has the by-product leave before the product takes its settled form. If the two go together, the reaction may last more readily than its rate says, by up to 3.2 decades in r²SCAN+rVV10 at 250 °C."]}}, "log10_rate_of_the_fastest_reaction_per_site_per_second": {"r²SCAN+rVV10": [-10.2, -7.6, -5.8], "rev-vdW-DF2": [-10.1, -7.5, -5.9], "optB88-vdW": [-7.1, -5.1, -3.8], "HSE06-D3(BJ)": [-8.9, -6.6, -5.0], "ωB97M-V": [-11.1, -9.2, -7.8], "spread": [4.0, 4.1, 4.0]}, "other_reactions": [{"equation": "O–H* + RuCpEt(CO)₂ → O–Ru(C₅H₅)(CO)₂* + C₂H₆", "doubts": ["Some of these results are doubtful; see the notes after them."], "r²SCAN+rVV10": {"top_eV": 0.84, "reaction_energy_with_the_by_product_in_the_gas_eV": -0.79}, "notes_on_the_results": {"doubts": ["Its saddle is very loose, or another motion's."]}}, {"equation": "RuCpEt(CO)₂ → Ru(C₅H₅)Et(CO)* + CO", "r²SCAN+rVV10": {"top_eV": 1.02, "reaction_energy_with_the_by_product_in_the_gas_eV": 0.39}}, {"equation": "RuCpEt(CO)₂ → Ru(C₅H₅)(CO)₂* + Et*", "doubts": ["Some of these results are doubtful; see the notes after them."], "r²SCAN+rVV10": {"top_eV": 1.05, "reaction_energy_eV": 0.27}, "notes_on_the_results": {"doubts": ["At 250 °C its product mostly falls back.", "Another proposed path, which might be lower, came to nothing in DFT.", "A stretch of its way has no located saddle, and a higher one may lie there.", "One of its bonds parts where no saddle was located, so its saddle is that of another stage."]}}], "notes_on_the_results": {"doubts": ["D3's coefficients for Ru switch near these structures, by a step of about 0.12 eV for each such atom, so HSE06-D3(BJ)'s values are less sure."]}}}, "co_reactant_on_the_clean_surface": {"Ru(0001)": {"cell": "1.01 nm², 64 atoms before the gas, 3×3 k-points and 510 eV", "doubts": ["Some of these results are doubtful; see the notes after them."], "whole_molecule": {"held_by": "2 bonds between its H and the face's Ru", "shortest_distances_Å": {"its H to the face's Ru": 1.7}, "its_most_stretched_bond": "H–H, by 28%", "bader_charge_of_the_bound_molecule_e": -0.07, "binding_energy_eV": {"r²SCAN+rVV10": -0.68, "rev-vdW-DF2": -0.51, "optB88-vdW": -0.43, "spread": "0.25 eV (37%)"}, "vibrations": "calculated", "desorption": {"log10_prefactor_per_second_at_250_C": 14.7, "log10_rate_constant_per_second": {"r²SCAN+rVV10": [7.1, 8.5, 9.5], "rev-vdW-DF2": [9.1, 10.2, 10.9], "optB88-vdW": [10.1, 11.0, 11.6], "spread": [3.0, 2.5, 2.1]}}}, "fastest_reaction_by_r²SCAN+rVV10_at_250_C": {"equation": "H₂ → H* + H*", "doubts": ["Some of these results are doubtful; see the notes after them."], "sort": "scission of its H–H bond", "lengths_at_its_top_Å": {"H–H, parting": 1.17}, "bader_charge_of_the_gas's_atoms_at_its_end_e": -0.56, "barrier_eV": {"r²SCAN+rVV10": 0.02, "rev-vdW-DF2": 0.03, "optB88-vdW": 0.04, "spread": "0.02 eV"}, "top_eV": {"r²SCAN+rVV10": -0.66, "rev-vdW-DF2": -0.48, "optB88-vdW": -0.38, "spread": "0.28 eV (42%)"}, "reaction_energy_eV": {"r²SCAN+rVV10": -1.38, "rev-vdW-DF2": -1.17, "optB88-vdW": -1.04, "spread": "0.34 eV (25%)"}, "vibrations": "calculated", "notes_on_the_results": {"doubts": ["By r²SCAN+rVV10 at 250 °C its H could return within a second, so its rate holds only if that H is carried off."]}}, "log10_rate_of_the_fastest_reaction_per_site_per_second": {"r²SCAN+rVV10": [6.3, 6.2, 6.2], "rev-vdW-DF2": [6.3, 6.2, 6.2], "optB88-vdW": [6.3, 6.2, 6.2], "spread": [0.0, 0.0, 0.0]}, "notes_on_the_results": {"doubts": ["The bound molecule has a bond far longer than in the gas (H–H, by 28%), so it's only loosely called whole."]}}}, "co_reactant_on_what_the_precursor_leaves_at_250_C": {"ZrO₂": {"the_fragment": "It's the product of O–H* + RuCpEt(CO)₂ → O–RuEt(CO)₂* + CpH. The fragment is taken as given. By r²SCAN+rVV10 at 250 °C and 10 Pa it forms at 10^-7.6 s⁻¹ for each site. That first reaction has doubts of its own. An atom that is called the face's may be the fragment's.", "cell": "1.33 nm², 137 atoms before the gas, 1×1 k-points and 540 eV", "whole_molecule": {"held_by": "no bond or hydrogen bond, going by distances", "shortest_distances_Å": {"its H to the face's O": 2.76}, "bader_charge_of_the_bound_molecule_e": 0.0, "binding_energy_eV": {"r²SCAN+rVV10": -0.08, "rev-vdW-DF2": -0.08, "optB88-vdW": -0.1, "HSE06-D3(BJ)": -0.11, "ωB97M-V": -0.1, "spread": "0.03 eV"}, "vibrations": "calculated", "desorption": {"log10_prefactor_per_second_at_250_C": 12.5, "log10_rate_constant_per_second": {"r²SCAN+rVV10": [12.6, 12.6, 12.6], "rev-vdW-DF2": [12.7, 12.7, 12.6], "optB88-vdW": [12.4, 12.4, 12.4], "HSE06-D3(BJ)": [12.3, 12.4, 12.4], "ωB97M-V": [12.4, 12.4, 12.4], "spread": [0.4, 0.3, 0.2]}}}, "fastest_reaction_by_r²SCAN+rVV10_at_250_C": {"equation": "RuEt(CO)₂* + H₂ → RuH(CO)₂* + C₂H₆", "doubts": ["Some of these results are doubtful; see the notes after them."], "sort": "transfer of its hydrogen to the fragment's Et", "lengths_at_its_top_Å": {"H–H, parting": 1.2, "Ru–C, parting": 2.22, "H–C, forming": 2.06, "Ru–H, forming": 1.67}, "barrier_eV": {"r²SCAN+rVV10": 0.78, "rev-vdW-DF2": 0.85, "optB88-vdW": 0.93, "HSE06-D3(BJ)": 0.77, "ωB97M-V": 0.62, "spread": "0.31 eV (40%)"}, "top_eV": {"r²SCAN+rVV10": 0.7, "rev-vdW-DF2": 0.77, "optB88-vdW": 0.83, "HSE06-D3(BJ)": 0.66, "ωB97M-V": 0.51, "spread": "0.32 eV (46%)"}, "reaction_energy_with_the_by_product_in_the_gas_eV": {"r²SCAN+rVV10": -0.39, "rev-vdW-DF2": -0.36, "optB88-vdW": -0.26, "HSE06-D3(BJ)": -0.5, "ωB97M-V": -0.49, "spread": "0.24 eV (62%)"}, "the_same_with_the_product_settled_to_a_lower_form_which_the_rates_do_not_use_eV": {"r²SCAN+rVV10": -0.71, "rev-vdW-DF2": -0.65, "optB88-vdW": -0.57, "HSE06-D3(BJ)": -0.87, "ωB97M-V": -0.9, "spread": "0.33 eV (46%)"}, "desorption_barrier_of_the_by_product_eV": {"r²SCAN+rVV10": 0.37, "rev-vdW-DF2": 0.28, "optB88-vdW": 0.39, "HSE06-D3(BJ)": 0.41, "ωB97M-V": 0.4, "spread": "0.13 eV (35%)"}, "vibrations": "calculated", "log10_prefactor_per_second_at_250_C": 10.3, "notes_on_the_results": {"doubts": ["A stretch of its way has no located saddle, and a higher one may lie there."]}}, "log10_rate_of_the_fastest_reaction_per_site_per_second": {"r²SCAN+rVV10": [-5.2, -3.5, -2.4], "rev-vdW-DF2": [-6.1, -4.2, -2.9], "optB88-vdW": [-6.8, -4.8, -3.4], "HSE06-D3(BJ)": [-4.7, -3.1, -2.0], "ωB97M-V": [-3.0, -1.8, -0.9], "spread": [3.8, 3.0, 2.5]}}}, "comparison": {"about": "These are calculated steps on ideal slabs, and no forecast of whether or where a film grows, even where the methods agree. A rule that we built on such steps called 22 of 50 published cases of selective deposition rightly (44%), where always saying “no selectivity” gets 25. What follows comes from the same states as the rates above. The precursor's uptake is how often an empty site gains it for at least a second. Where the bound molecule stays that long, every collision is assumed to count, less any that a calculated saddle before that state turns back. Otherwise it's the collisions times the chance of its likeliest reaction that leaves its central atom there. It has a range where a product can fall back or carry that atom off, or where the whole molecule, if it ignored its neighbours, would fill most sites but leaves within a second, as the further step that uses that state up takes a second or no time. Where r²SCAN+rVV10 has a by-product leave within that second, its calculated exit is the further step, and gives no range.", "log10_of_the_precursor's_uptake_on_Ru(0001)_over_that_on_ZrO₂": {"r²SCAN+rVV10": [14.4, 11.7, 9.9], "rev-vdW-DF2": [14.3, 11.7, 10.0], "optB88-vdW": [11.4, 9.3, 7.9], "spread": [3.0, 2.4, 2.1]}, "at_250_C": "By r²SCAN+rVV10, on Ru(0001) the precursor binds by 3.2 eV and stays, and is assumed to be taken up at every collision, which is an upper limit, as any barrier on its way in is left out. On ZrO₂ the precursor is taken up by reacting (O–H* + RuCpEt(CO)₂ → O–RuEt(CO)₂* + CpH), at about 10^-8 s⁻¹. On ZrO₂ that reaction may have an easier way than the one that is given, so the rate may be too low. Its calculated uptake is at least tenfold faster on Ru(0001) by all 3 methods."}}